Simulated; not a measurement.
{"defect": "a dangling bond on Ga, backed by three As", "passivant": "OH", "place": "0.8 Å into the In₀.₅Ga₀.₅As from interface 2, the lower (110) face of In₀.₅Ga₀.₅As under Al₂O₃", "stack": "Al₂O₃ on In₀.₅Ga₀.₅As(110)", "series": ["one dangling bond's passivants (at H118, a dangling bond on Ga, backed by three As) in a stack of Al₂O₃ on In₀.₅Ga₀.₅As(110), by the passivant", "OH on the dangling bonds in a stack of Al₂O₃ on In₀.₅Ga₀.₅As(110)"], "model": "The clean cell has 262 atoms and is 11.8 × 12.5 Å in the plane. It repeats 18 Å of In₀.₅Ga₀.₅As and 12 Å of amorphous Al₂O₃, with no vacuum. The cell is a periodic stack of 18 Å of In₀.₅Ga₀.₅As(110), at its own r²SCAN lattice in the plane, and 12 Å of amorphous Al₂O₃, of about 3.2 g/cm³. The alloy is ordered, with In and Ga in alternate (110) planes, and Ga in the outer ones. The channel's two faces have 8 Ga–O, 4 As–Al, 2 Ga–H and 2 As–H bonds. The film has just enough oxygen to close every shell. The learned potentials NEP89 and PET-MAD melted the film and cooled it over about 110 ps, with restraints that kept the faces' chosen bonds, the layers and a small dipole, and kept it from crystallising. It was chosen from several such quenches for a clean gap and a weak field in the channel, in r²SCAN. r²SCAN made and undid 12 defects in it, to let it settle, and relaxed its atoms and its period. A real interface has many local structures, and this is only one model. Its faces' As was allowed to bond to the film's metal but not to O, which sets a large dipole. Six As and two Ga atoms there are threefold. In HSE06 the film's bands, and probably its defects' levels with them, lie 1.5 eV lower against the channel than on a cation-terminated (001) face, and the barrier for electrons is 1.2 eV in place of 2.8. Measured barriers are nearer the latter.", "method": "Plane-wave PAW DFT in our DFT code, with waves that fade out about a cutoff of 510 eV and end at 561, the one k-point (¼, ¼, ¼) and 0.01 eV of Gaussian smearing. The meta-GGA r²SCAN and the screened hybrid HSE06 each relaxed all the atoms, at a fixed lattice. The learned potential PET-MAD, which knows no charge, relaxed 9 starts of the bare defect and 54 with the passivant, and proposed their forms. Rough neutral single points, and then the relaxed states' orbitals, suggested which charges could be stable with the Fermi level between about -1.6 and 2.1 eV on HSE06's scale below. No charge past ±4 was tried, nor past ±2 in a cell that differs from the clean one only by an O atom or an added H. r²SCAN relaxed the likeliest forms, and any that were built by rule, with the charge +1, 0 or −1 when bare and 0 with the passivant. In each charge that the passivated one held, it also relaxed any new form among the lowest two that another learned potential found from those forms and 32 or more distortions. For the passivated defect that search had two rounds, whose starts and forms are counted together, repeats included. The second had more and other distortions, and handed up to twice as many forms to r²SCAN. HSE06 relaxed the lowest of them, and further starts. Each charge's lowest state was then solved again with a free spin and a search for lower electronic states. A charge counts only if it stays at the defect, and its periodic images are removed by this study's own solution of Komsa and Pasquarello's model for layered dielectrics. The single points are only of the charges that HSE06 holds. So small a cell can't show a shallow level. A layer's band edges are calculated apart, in the same functional on a k-mesh, and lined up by the potential at its inner atoms. They are the bulk material's, and lack a thin layer's confinement, though a monolayer's are those of the lone sheet. A crystal's have r²SCAN's shift from spin–orbit coupling, which nothing else has, and a glass's lie in the tails of its bands. No energy has vibrations or temperature.", "known_errors": "Against 10 measured activation energies of H₂'s reaction with dangling bonds and of the H's loss, with zero-point terms, HSE06 was 0.35 eV off on average (16% of their size). That missed our marks, but beat predicting no change between like cases. The others' mean misses were: HISS 0.36 eV (17%), r²SCAN 0.39 eV (18%). At the Si and Ge of a channel, its barriers counted from H₂ in the gas were on average 0.33 eV too low (21%), and its energies to free an H atom 0.48 eV too high (18%). Some of the measured barriers count from H₂ dissolved in the oxide, which could move that first error by 0.1 eV (6%) either way. Those are all in Si, SiGe, SiC or SiO₂, and no other material's, passivant's or step's energy was checked. r²SCAN's anharmonic X–H stretches were on average 2.6% from 12 measured ones, some of them on free surfaces. That failed our check, as it did no better between like cases than predicting no change. Against 10 measured levels of dangling bonds at Si and SiC under SiO₂, HSE06 was 0.58 eV off on average (28% of the gap). That failed our check, as it did no better between like cases than predicting no change. On Si its +1/0 levels were on average 0.31 eV too low (28%), and its 0/−1 levels 0.13 eV too high (12%). On SiC those of a C adatom over a second-layer C, which may not be the measured centre, were 2.01 eV too high (62%). Against 46 measured levels of main-group defects in bulk crystals, placed in the middle of such stacks' channels, HSE06 gave a value for 43, and was 0.13 eV off on average (7% of the gap). That missed our marks, but beat predicting no change between like cases. Against 24 measured levels of transition metals placed likewise, HSE06 was 0.18 eV off on average (13% of the gap). That passed our check. Against 9 measured levels in insulators, which are less surely assigned, HSE06 gave a value for 7, and was 0.54 eV off on average (8% of the insulator's calculated gap), mostly too low. That missed our marks, but beat predicting no change between like cases. Against 36 measured valence offsets at insulators, HSE06 was 0.73 eV off on average (36% of their size), mostly too low. That missed our marks, but beat predicting no change between like cases. HSE06's isotropic hyperfine couplings were a median of 22% from 9 measured ones. That missed our marks, but beat predicting no change between like cases. This stack's HSE06 barrier for holes from In₀.₅Ga₀.₅As into amorphous Al₂O₃, as a mean over its interfaces, is 1.04 eV (39%) over one laboratory's measurement. This stack's HSE06 barrier for electrons from the valence edge of In₀.₅Ga₀.₅As into amorphous Al₂O₃, as a mean over its interfaces, is 1.63 eV (48%) under the median of 2 laboratories' measurements. A 4×4 k-mesh moved r²SCAN's formation energies of seven defects by up to 0.03 eV (about 1%) in a stack on Si that is 12 Å wide, and a Si vacancy's by 0.18 eV (about 5%) in one of 11 Å. The search for forms had one round unless the method says two, and it can miss a lower one, above all in a glass. After one round, a harder search put some charge over 0.1 eV lower in r²SCAN in 18 of 70 random defects, by 0.55 eV on average (19% of those formation energies) and up to 1.3. After two, a third round did so in 8 of 50 others, by 0.47 eV on average (23% of those formation energies) and up to 1.0. A state with fewer than two unpaired electrons had our DFT code's light search for lower electronic states, and its standard one lowered none of 180 such states. In 139 defects, VASP's r²SCAN levels on the same structures differed by 0.02 eV on average (0.8% of the first layer's HSE06 gap). In 73 cases drawn at random, a wider search from another seed found a passivated form over 0.1 eV lower in r²SCAN for 21, by up to 3.44 eV (74% of its binding energy). In 69 cases, VASP's r²SCAN binding energy on the same structures differed by 0.03 eV on average (0.5%).", "notes": ["The stack was built round an H atom at this site, so a larger passivant may have less room than one that was there as the insulator grew.", "In each charge the search preferred forms in which the passivant stays as a cap on that atom. One with other bonds can be lower.", "In HSE06 the passivant isn't only a cap, as it also bonds to other atoms: in charge 0, Al255. Such a charge's energies aren't those of one bond.", "Bare: At a level outside the gap of In₀.₅Ga₀.₅As, one of the two charges would in time give its carrier to those bands. It stays at the defect here, since this thin cell's gap is wider or its own atoms hold it.", "With the passivant: No other charge was run, as no form had an orbital at the defect that could take one in that range. This cell can't show a shallow level.", "With the passivant: The defect may have further levels in its own layer's wider gap, since a charge whose orbital lies in the bands of In₀.₅Ga₀.₅As can't be kept on it here."], "conventions": "Edges, levels and orbitals count from each functional's own valence edge of In₀.₅Ga₀.₅As, where that layer comes nearest to the bare defect. A built-in field makes that edge vary with depth, which moves any energy that changes the charge. A binding energy is what it takes to remove the passivant, and a reaction energy is negative where passivation gives energy off. An energy at an edge or at mid-gap has the Fermi level there in In₀.₅Ga₀.₅As, and each defect in its lowest held charge. Atoms keep their numbers in the clean stack, added ones follow those, and z runs across the layers. Each near atom is at its periodic image nearest the defect, so a bond may cross the cell's edge. An IAO charge is an atom's charge in our DFT code's intrinsic atomic orbitals.", "band_edges_eV": {"HSE06": {"In₀.₅Ga₀.₅As": {"valence": 0.0, "conduction": 0.52}, "amorphous Al₂O₃": {"valence": -3.28, "conduction": 2.16}}, "HISS": {"In₀.₅Ga₀.₅As": {"valence": 0.0, "conduction": 0.84}, "amorphous Al₂O₃": {"valence": -3.83, "conduction": 2.68}}, "TASK": {"In₀.₅Ga₀.₅As": {"valence": 0.0, "conduction": 0.83}, "amorphous Al₂O₃": {"valence": -2.86, "conduction": 3.26}}, "r²SCAN": {"In₀.₅Ga₀.₅As": {"valence": 0.0, "conduction": 0.19}, "amorphous Al₂O₃": {"valence": -2.64, "conduction": 1.74}}, "G₀W₀ from HSE06, in the bulk crystal, on HSE06's scale, with no like correction to the defect's levels": {"known_error": "G₀W₀'s edges aren't shown to be better than the hybrids'. It has no vertex terms or vibrations, its gap of Si is 1.41 eV, or 26% over the 1.12 measured at room temperature, and a start from r²SCAN made seven crystals' gaps 6 to 15% narrower.", "In₀.₅Ga₀.₅As": {"valence": -0.53, "conduction": 0.14}}}, "binding_energy_eV": {"against a free OH radical": {"with both in charge 0": {"HSE06": 5.23, "HISS": 5.33, "r²SCAN": 5.39}, "at the valence edge": {"HSE06": 4.01, "HISS": 3.89, "r²SCAN": 4.48}, "at mid-gap": {"HSE06": 4.27, "HISS": 4.31, "r²SCAN": 4.57}, "at the conduction edge": {"HSE06": 4.53, "HISS": 4.73, "r²SCAN": 4.67}}}, "reaction_energy_at_mid-gap_eV": {"exchanging atoms with O₂ molecules and H₂ molecules": {"HSE06": -3.88, "HISS": -4.08, "r²SCAN": -4.12}, "from H₂O, giving off 1/2 H₂": {"r²SCAN": -1.64}}, "effect on the gap of In₀.₅Ga₀.₅As": {"bare, it has the charge +1 across the gap, as a fixed charge or an ionised donor; with the passivant, it is neutral across the gap": ["HSE06", "HISS", "r²SCAN"]}, "lowest_held_charges_as_the_Fermi_level_rises_through_that_gap": {"bare": {"HSE06": ["+1"], "HISS": ["+1"], "TASK": ["+1"], "r²SCAN": ["+1"]}, "passivated": {"HSE06": ["0"], "HISS": ["0"], "r²SCAN": ["0"]}}, "charge_transition_levels_eV": {"bare": {"+1/0": {"HSE06": 1.23, "HISS": 1.44, "TASK": 1.09, "r²SCAN": 0.91}, "0/−1": {"HSE06": 1.24, "HISS": 1.52, "TASK": 1.29, "r²SCAN": 0.99}}, "passivated": "No deep level was found."}, "agreement_of_the_functionals": {"spread_of_the_binding_energy_at_mid-gap": "0.30 eV, or 7% of HSE06's binding energy", "all_give_the_reaction_with_the_elements_one_sign": true, "all_give_one_effect_on_the_gap": true}, "bare_at_mid-gap_in_HSE06": [{"charge": "+1", "net_spin_moment_mu_B": 0, "atoms": [{"atom": "Ga5", "bonds_angstrom": {"As17": 2.429, "As6": 2.46, "As1": 2.465}, "bond_angles_degrees": [113.7, 122.4, 122.9], "iao_charge": 0.24, "iao_charge_in_the_clean_stack": 0.08}], "largest_move_of_a_host_atom_angstrom": {"within 5 Å": 0.57, "beyond": 0.07}, "included_correction_for_periodic_images_eV": 0.06}], "passivated_in_HSE06": [{"charge": "0", "net_spin_moment_mu_B": 0, "atoms": [{"atom": "O263", "bonds_angstrom": {"H264": 0.988, "Al255": 1.775, "Ga5": 2.058}, "bond_angles_degrees": [105.6, 105.7, 130.2], "iao_charge": -0.77}, {"atom": "H264", "bonds_angstrom": {"O263": 0.988}, "iao_charge": 0.39}, {"atom": "Ga5", "bonds_angstrom": {"O263": 2.058, "As1": 2.494, "As17": 2.495, "As6": 2.507}, "bond_angles_degrees": [89.4, 105.8, 108.3, 114.2, 115.0, 119.7], "iao_charge": 0.33, "iao_charge_in_the_clean_stack": 0.08}, {"atom": "O165", "bonds_angstrom": {"Al235": 1.839, "Al197": 1.87, "Al154": 1.898}, "bond_angles_degrees": [93.6, 94.0, 95.0], "iao_charge": -0.94, "iao_charge_in_the_clean_stack": -0.89}, {"atom": "Al255", "bonds_angstrom": {"O263": 1.775, "O202": 1.776, "O233": 1.79, "O261": 1.792}, "bond_angles_degrees": [85.8, 104.8, 105.5, 112.9, 120.4, 126.3], "iao_charge": 1.4, "iao_charge_in_the_clean_stack": 1.35}, {"atom": "O169", "bonds_angstrom": {"Al135": 1.725, "Al247": 1.84, "Al218": 1.915}, "bond_angles_degrees": [95.3, 115.3, 135.8], "iao_charge": -0.91, "iao_charge_in_the_clean_stack": -0.9}, {"atom": "Al251", "bonds_angstrom": {"O134": 1.762, "O229": 1.796, "O261": 1.809, "O202": 1.831}, "bond_angles_degrees": [83.7, 110.2, 112.8, 113.2, 114.8, 120.0], "iao_charge": 1.39, "iao_charge_in_the_clean_stack": 1.38}], "new_bonds_angstrom": {"Ga5–O263": 2.06, "O169–Al218": 1.92, "O202–Al251": 1.83, "Al255–O263": 1.78, "O263–H264": 0.99}, "broken_bonds_angstrom": {"O165–Al255": 2.88, "O169–Al251": 2.95}, "largest_move_of_a_host_atom_angstrom": {"within 5 Å": 1.09, "beyond": 0.43}, "included_correction_for_periodic_images_eV": -0.03, "near_atoms_angstrom": {"O263": [0.23, 0.17, -0.61], "H264": [0.55, -0.76, -0.52], "Ga5": [-0.79, 0.59, 1.13], "Al255": [-0.27, 0.33, -2.3], "As1": [-2.17, -1.46, 0.78], "O207": [1.36, -2.36, -0.86], "As17": [0.86, 0.67, 3.0], "O233": [-1.14, 1.9, -2.37], "O261": [-1.03, -1.15, -2.95], "As6": [-2.01, 2.74, 0.7], "O202": [1.15, -0.13, -3.27], "Al221": [2.97, -1.77, -1.0], "Ga2": [-0.95, -3.45, 1.47], "O220": [-3.26, 0.13, -2.1], "Al162": [0.92, -3.8, -1.76], "Al257": [-0.35, 3.54, -2.43], "Al251": [0.37, -1.62, -3.99], "O213": [3.62, -0.75, -2.41], "Al218": [-2.71, -1.67, -3.15], "In18": [-3.45, -1.38, 3.03], "O229": [1.15, -3.15, -3.47], "O165": [-0.63, 0.95, -5.09], "In15": [-3.33, 2.74, 2.98], "O169": [-2.31, -2.57, -4.8], "O134": [0.21, -1.59, -5.75], "Al235": [0.33, 2.48, -5.45], "Al154": [0.11, 0.0, -6.56], "Al197": [-2.15, 1.53, -6.02], "Al135": [-1.74, -4.14, -5.25], "Al247": [-3.83, -2.0, -5.67]}}], "hydrogen's_vibrations_in_r²SCAN": {"charge": "0", "stretches_with_only_that_bond's_atoms_moving_per_cm": [{"bond": "O263–H264", "length_angstrom": 0.992, "with_H": {"harmonic": 3217, "anharmonic_fundamental": 2887}, "with_D": {"harmonic": 2342, "anharmonic_fundamental": 2170}}]}, "higher_forms_with_the_passivant": {"charge 0": {"r²SCAN": [{"eV_higher": 0.28, "net_spin_moment_mu_B": 0, "new_bonds_angstrom": {"Ga5–O263": 2.09, "O169–Al218": 1.94, "O202–Al251": 1.84, "Al255–O263": 1.8, "O263–H264": 0.97}, "broken_bonds_angstrom": {"O165–Al255": 2.94, "O169–Al251": 2.91}}, {"eV_higher": 0.48, "net_spin_moment_mu_B": 0, "new_bonds_angstrom": {"Ga2–O207": 2.0, "Ga4–O117": 2.11, "Ga5–O263": 2.04, "O116–Al251": 2.03, "Al221–O263": 1.92, "O263–H264": 0.99}, "broken_bonds_angstrom": {"Al127–O196": 2.75}}, {"eV_higher": 0.54, "net_spin_moment_mu_B": 0, "new_bonds_angstrom": {"Ga2–O207": 2.09, "Ga5–O263": 2.22, "Al143–O151": 2.22, "O169–Al218": 1.95, "O202–Al251": 1.83, "Al221–O263": 1.92, "O263–H264": 0.97}, "broken_bonds_angstrom": {"O169–Al251": 2.98}}]}}, "run_times": ["r²SCAN relaxation in our DFT code, 15 runs (261 to 263 atoms): 150 to 968 s each on 16 vCPUs (AMD EPYC, Intel Xeon).", "search of the defect's forms with the learned potential PET-MAD, 3 runs (261 to 263 atoms): 148 to 523 s each on 16 vCPUs (AMD EPYC).", "r²SCAN single point with a search for lower states in our DFT code, 5 runs (261 to 263 atoms): 119 to 190 s each on 32 vCPUs (AMD EPYC).", "r²SCAN rough single points on the proposed forms in our DFT code, 3 runs (261 to 263 atoms): 81 to 135 s each on 16 vCPUs (AMD EPYC).", "r²SCAN relaxation in our DFT code, 3 runs (261 atoms): 173 to 274 s each on 32 vCPUs (AMD EPYC).", "HSE06 relaxation in our DFT code, 4 runs (261 to 262 atoms): 20 to 40 s each on one H200.", "HSE06 single point with a search for lower states in our DFT code, 4 runs (261 to 262 atoms): 54 to 59 s each on one H200.", "HISS single point with a search for lower states in our DFT code, 3 runs (261 atoms): 71 to 73 s each on one H200.", "HISS single point with a search for lower states in our DFT code, 2 runs (262 to 263 atoms): 71 to 85 s each on one H100.", "TASK single point with a search for lower states in our DFT code, 4 runs (261 to 262 atoms): 118 to 182 s each on 32 vCPUs (AMD EPYC, Intel Xeon).", "relaxations with a learned potential, and not DFT, 2 runs (263 atoms): 8 to 14 s each on one shared H100.", "HSE06 relaxation in our DFT code (263 atoms): 645 s on 32 vCPUs (Intel Xeon).", "HSE06 single point with a search for lower states in our DFT code (263 atoms): 55 s on one H100.", "r²SCAN relaxation in our DFT code (262 atoms): 15 s on one H100.", "r²SCAN displacements of hydrogen in our DFT code (263 atoms): 362 s on 16 vCPUs (AMD EPYC)."]}